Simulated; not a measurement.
{"formula": "CaY2Ni4Al2", "space_group": "C2/m", "property": "optical response and colour of a metal", "method": {"name": "r²SCAN", "program": "dft", "known_error": "In our tests on 21 metals, its reflectance near 633 nm missed the measured one by 4 percentage points in the median, but by 19 to 28 in copper, TiN and AuAl₂, and in an earlier test by 38 in VN."}, "notes": ["The spectrum is that of independent particles, without local fields or spin–orbit coupling. The free electrons' damping isn't calculated, but taken as 0.1 eV. The transitions between bands are smeared by 0.1 eV, and their lifetimes, which would smooth peaks and dips, are left out.", "A reflectance is a flat surface's at normal incidence, and the colour is that of its mirror reflection in daylight. They and ε are means over polarisations. The film is free-standing and has that mean ε, and the sunlight is AM1.5G. The sphere is far smaller than the wavelength, and a value for a range is a mean over photon energy.", "The lowest plasmon is taken as the first energy at which ε₁ rises through zero with an ε₂ under 2, or under 5 if that zero is sharp. The strongest peak of energy loss can lie far higher. Over 8 eV ε₁ often grazes zero, so the plasmon can be many eV wide, and another zero could have counted. Its energy hasn't been tested against measurement."], "values": {"unscreened_plasma_energy_of_free_electrons_eV": 3.5, "least_unscreened_plasma_energy_over_polarisations_eV": 2.41, "polarisation_of_plasmon_and_onset": "in the direction in which the crystal conducts best", "lowest_plasmon_eV": 13.33, "interband_onset_eV": null, "reflectance_percent": {"450 nm": 53, "550 nm": 51, "633 nm": 55, "650 nm": 55}, "permittivity_at_633_nm": {"ε1": -3.4, "ε2": 15}, "interband_ε2": {"0.5 eV": 89, "0.75 eV": 49, "1 eV": 35, "1.25 eV": 23, "1.5 eV": 17, "2 eV": 15, "3 eV": 9.9, "5 eV": 4.3}, "plasmonic_quality_−ε1/ε2_at_633_nm": 0.23, "colour_CIELAB": {"L*": 78, "a*": 3, "b*": -1, "C*": 3}, "sunlight_absorbed_by_an_opaque_piece_percent": 39, "daylight_through_a_10_nm_film_percent": 31, "width_of_hyperbolic_range_eV": 0.0, "absorption_of_a_small_sphere_in_water_um2_per_um3": {"400 to 700 nm": 20, "700 to 1350 nm": 5.8}, "mean_interband_ε2_from_800_to_2500_nm": 38}, "structure": {"cell": {"a": 10.158, "b": 4.057, "c": 8.062, "beta": 98.46}, "sites": [["Ca", "2a", 0, 0, 0], ["Y", "4i", 0.3774, 0, 0.62], ["Ni", "4i", 0.0894, 0, 0.6284], ["Ni", "4i", 0.2589, 0, 0.9119], ["Al", "4i", 0.3203, 0, 0.2172]], "relaxed_in": "r²SCAN", "starting_structure": "a calculated one from the Open Quantum Materials Database"}, "ground_state": {"method": "r²SCAN", "program": "dft", "energy_above_hull_meV_per_atom": 27, "magnetic_order": "none"}, "notes_on_the_results": {"notes": ["The free electrons' plasma energy is 3.50 eV (4.7 along b, 3.0 nearly perpendicular to the ab plane and 2.4 at 8° from a). The plasmon is given for light polarised in the direction in which the crystal conducts best. That polarisation's ε₁ first rises through zero at 5.09 eV, but with an ε₂ of 3.5 that is too damped to count as a plasmon. With such a loss a zero counts only if its width is under a fifth of its energy, and this one's width is 1.90 eV. The lowest zero that is sharp, or has little loss, is the plasmon at 13.33 eV.", "For light polarised in the direction in which the crystal conducts best, the ε₂ of the transitions between bands is already over 1 at 0.3 eV, the lowest energy that is looked at, so no onset is given. A clear window, in which it stays under 1 just above the plasmon, is looked for only where the plasmon lies under 5 eV.", "At 633 nm, by axis, ε is −6.9 + 12i along b, −3.2 + 18i at 45° from c and −0.22 + 15i at 37° from a. Depending on the polarisation, the reflectance runs from 50 to 60%, a contrast of 10 points.", "Between 0.5 and 5 eV, a small sphere of it in water absorbs with its most prominent peak at 4.76 eV, where its cross-section for each volume is 91 μm² per μm³ and ε is −1.3 + 3.3i. The sphere's plasmon needs ε₁ near −3.5 and a small ε₂.", "From 2.12 eV to 2.65 eV, ε₁ is negative for one polarisation and positive for another, and that is the widest of several such stretches. But to count as hyperbolic it has to be larger in size than ε₂ in both, and no such range is 0.05 eV wide. Within that stretch it comes nearest at 2.40 eV, where ε is −3.6 + 12i along b and 1.9 + 13i at 28° from a."]}, "run_times": {"this_property": ["r²SCAN single point with independent-particle optics (9 atoms, 432 k-points, 216-point k-mesh for the optics, 141 bands, k·p interpolation between the k-points): 46 s on 16 vCPUs (AMD EPYC)."]}}